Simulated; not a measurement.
{"formula": "CsZn4As3", "space_group": "P4/mmm", "property": "lattice thermal conductivity", "of": {"temperature_K": 300}, "method": {"name": "the phonons' Boltzmann equation with three-phonon, four-phonon and isotope scattering, and wave-like tunnelling between branches, on forces from r²SCAN", "program": "The DFT code, phono3py 4.13 and FourPhonon 1.3, with our own scripts for the force constants", "known_error": "In our test of r²SCAN near 300 K on 7 crystals with such strongly damped phonons, it was typically a factor of 1.4 from the measured value, and mostly too low."}, "notes": ["The conductivity is a mean over directions, for the perfect lattice as it is at 0 K, whether or not that survives to this temperature.", "The force constants were fitted to the forces in 90 randomly displaced supercells, without the long-range forces of Born charges, for which the crystal's gap in r²SCAN is too narrow.", "The strongest bonds set the cubic forces' share, which says little of a loosely held atom.", "The carriers' medians are weighted by the heat that each mode carries, and that of the free path needn't be the product of the other two. These medians follow whichever modes still carry the heat, so more scattering can raise them.", "The carriers' speed along a direction is only its part that way, and the figures that name no direction are of the mean.", "Branches are counted from the lowest at each wavevector.", "The phonons' mesh has 1,125 wavevectors, and a listed mode's share of the heat is that of all its equivalent wavevectors together. The modes nearest Γ also stand for the longer waves that the mesh misses, so their shares, and those of the lowest frequencies, depend on the mesh. The four-phonon rates are sampled at random, so the lifetime and share of a mode that is scattered mostly that way can be far off.", "Tunnelling between branches is in the conductivity, and is left out of the shares of the heat and of the medians.", "An element's sites are numbered in the order in which the structure lists them.", "Wavevectors q are in the reciprocal axes of the conventional cell."], "caution": "Some of these results are doubtful; see the notes after them.", "structure": {"cell": {"a": 4.171, "c": 10.708}, "sites": [["Cs", "1a", 0, 0, 0], ["Zn", "4i", 0, 0.5, 0.3473], ["As", "1b", 0, 0, 0.5], ["As", "2h", 0.5, 0.5, 0.2206]], "relaxed_in": "r²SCAN", "starting_structure": "a measured one from the Crystallography Open Database"}, "values": {"conductivity_W_per_m_K": 1.6, "conductivity_by_axis_W_per_m_K": {"a": 2.0, "b": 2.0, "c": 0.62}, "isotopically_pure_conductivity_W_per_m_K": 1.6, "conductivity_in_100_nm_grains_W_per_m_K": 1.3, "conductivity_by_axis_within_one_100_nm_grain_W_per_m_K": {"a": 1.7, "b": 1.7, "c": 0.49}, "frequency_below_which_heat_is_carried_in_100_nm_grains_cm-1": {"50%": 48, "90%": 109}, "percent_of_heat_by_the_lowest_three_branches_in_100_nm_grains": 47, "lattice_thermal_diffusivity_mm2_per_s": 0.91, "isochoric_heat_capacity_MJ_per_m3_K": 1.72, "heat_carriers": {"median_free_path_nm": 8.3, "median_speed_km_per_s": 1.8, "median_lifetime_ps": 6.1, "percent_of_heat_capacity_that_carries_half_the_heat": 2.6}, "heat_carriers_along_the_best_direction": {"median_speed_km_per_s": 1.5, "median_lifetime_ps": 5.4, "percent_of_heat_capacity_that_carries_half_the_heat": 1.9}, "heat_carriers_along_the_worst_direction": {"median_speed_km_per_s": 1.1, "median_lifetime_ps": 13, "percent_of_heat_capacity_that_carries_half_the_heat": 0.25}, "frequency_below_which_heat_is_carried_cm-1": {"50%": 43, "90%": 97}, "percent_of_heat_by_frequency_cm-1": {"0 to 20": 13, "20 to 40": 32, "40 to 60": 27, "60 to 80": 14, "80 to 100": 5, "100 to 120": 3, "120 to 140": 3, "over 140": 4}, "percent_of_heat_by_branch": {"1": 17, "2": 20, "3": 18, "4": 8, "5": 5, "6": 7, "7 to 24": 26}, "modes_that_carry_the_most_heat": [{"branch": 3, "at": "q = (1/15, 0, 0)", "equivalent_wavevectors": 4, "frequency_cm-1": 21, "speed_km_per_s": 3.9, "lifetime_ps": 40, "percent_of_heat": 5.7}, {"branch": 2, "at": "q = (1/15, 0, 1/5)", "equivalent_wavevectors": 8, "frequency_cm-1": 16, "speed_km_per_s": 1.8, "lifetime_ps": 52, "percent_of_heat": 3.2}, {"branch": 3, "at": "q = (1/15, 0, 1/5)", "equivalent_wavevectors": 8, "frequency_cm-1": 27, "speed_km_per_s": 3.3, "lifetime_ps": 12, "percent_of_heat": 2.4}, {"branch": 1, "at": "q = (1/15, 0, 0)", "equivalent_wavevectors": 4, "frequency_cm-1": 10, "speed_km_per_s": 1.8, "lifetime_ps": 76, "percent_of_heat": 2.4}, {"branch": 1, "at": "q = (1/15, 1/15, 1/5)", "equivalent_wavevectors": 8, "frequency_cm-1": 17, "speed_km_per_s": 1.7, "lifetime_ps": 35, "percent_of_heat": 1.7}, {"branch": 3, "at": "q = (1/15, 1/15, 0)", "equivalent_wavevectors": 4, "frequency_cm-1": 27, "speed_km_per_s": 3.4, "lifetime_ps": 16, "percent_of_heat": 1.6}, {"branch": 2, "at": "q = (1/15, 1/15, 0)", "equivalent_wavevectors": 4, "frequency_cm-1": 19, "speed_km_per_s": 2.3, "lifetime_ps": 35, "percent_of_heat": 1.6}, {"branch": 2, "at": "q = (1/15, 1/15, 1/5)", "equivalent_wavevectors": 8, "frequency_cm-1": 22, "speed_km_per_s": 2.1, "lifetime_ps": 18, "percent_of_heat": 1.3}], "heat_capacity_weighted_anharmonic_linewidth_percent_of_frequency": 6.6, "cubic_forces_at_classical_thermal_displacements_percent_of_harmonic": 27, "four_phonon_percent_of_heat_carrying_phonons_scattering": 16, "tunnelling_percent_of_conductivity": 10}, "ground_state": {"method": "r²SCAN", "program": "dft", "energy_above_hull_meV_per_atom": 0, "magnetic_order": "none"}, "notes_on_the_results": {"notes": ["The conductivity would be 19% higher without four-phonon scattering, and 2% lower in the relaxation-time approximation.", "Our own correction for the longest sound waves, which phono3py's mesh samples poorly, gives 8% of the conductivity.", "The grains' walls are taken to scatter every phonon. The conductivity in grains includes 0.16 W/(m K) of tunnelling, which was calculated again with the walls' scattering added to the modes' widths. The values by axis within one grain include tunnelling.", "Tunnelling isn't calculated again for the mean values without four-phonon scattering and with one isotope of each element, but is held at 0.16 W/(m K).", "By the fitted force constants, the lowest optical mode at Γ is 31 cm⁻¹, moving the atoms mostly perpendicular to c, with 51% of its kinetic energy on As (38% on As1 and 13% on As2), 35% on Zn and 14% on Cs; and the lowest mode of the waves that double the cell, at Z, is 21 cm⁻¹, moving the atoms mostly perpendicular to c, with 55% of its kinetic energy on Zn and 45% on As (36% on As1). Under 40 cm⁻¹ the fit can be off by tens of cm⁻¹, and can hide a weak instability. A mode can be low because its atoms are heavy, so these shares needn't show which atom is held most loosely.", "At 300 K its phonons are strongly damped. Heat then also shifts their frequencies, which is left out, and can change the value by a third or more.", "A separate calculation of its harmonic spectrum, by frozen waves, found no imaginary mode at its own wavevectors.", "The remaining notes are on the crystal's structure and ground state.", "Learned potentials relaxed some other structures of this formula and put them higher, and DFT didn't calculate them, so one may still be lower.", "In r²SCAN, a gap as narrow as this crystal's is often half the real one, or less."]}, "run_times": {"this_property": ["Drawing of randomly displaced supercells: 1 s on 4 vCPUs (AMD EPYC).", "r²SCAN single point, 94 runs: from 13 s (24 atoms, 36 k-points) to 61 s (40 atoms, 36 k-points) on 16 vCPUs, summing to 39 min.", "phono3py and FourPhonon, phonon Boltzmann transport with three-phonon scattering and randomly sampled four-phonon processes, after a fit of force constants to given forces (8 atoms, 1,125 three-phonon q-points): 2.1 min on 16 vCPUs (Intel Xeon).", "Together these used 11 vCPU-hours."]}}